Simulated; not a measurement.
{"series": "The size of In on a site of Co in metals", "what_changes": "the host", "about": "These values are gathered from the members' own records, and the series may have further members that aren't given here. A pair of members is compared in the methods that have both. The methods disagree on it if two put it in opposite orders, each by more than any stated margin, and it's otherwise too close to tell if one is within that margin. Signs are counted likewise. A percentage is null where the mean size is within the margin. Agreement between methods doesn't show that they're right.", "quantities": [{"quantity": "the relaxation volume, in Å³", "methods_and_checks": ["Plane-wave PAW DFT, from supercells' stresses, with each method on its own lattice. On about 4×4×4 k-points the main method (PBEsol, or RPBE in Fe, Co and Ni) missed 63 measured volumes of solutes and vacancies in elemental metals by just over 25% of their mean size on average, with every clear sign right, which narrowly fails a mark that was set beforehand. It was worst in iron and for both vacancies that were checked, whose contractions came out about twice the measured ones. No compound was checked. The series' departures from straight lines depend on the k-mesh, and are unsure."], "members": [{"member": "B20 CoSi", "PBEsol": 13.8, "r²SCAN": 14.3, "RPBE": 15.0}, {"member": "fluorite-type CoSi2", "PBEsol": 18.4, "r²SCAN": 18.8, "RPBE": 20.2}], "agreement": {"margin": 0.7, "all methods": {"on_each_member's_sign": {"agree": 2, "disagree": 0}, "on_each_pair's_order": {"agree": 1, "disagree": 0}}, "r²SCAN against PBEsol": {"on_each_member's_sign": {"agree": 2, "disagree": 0}, "on_each_pair's_order": {"agree": 1, "disagree": 0}, "mean_difference": 0.45, "mean_absolute_difference_as_percent_of_the_mean_size": 2.8, "mean_absolute_difference_in_changes_between_members_as_percent_of_their_mean_size": 2.2}, "RPBE against PBEsol": {"on_each_member's_sign": {"agree": 2, "disagree": 0}, "on_each_pair's_order": {"agree": 1, "disagree": 0}, "mean_difference": 1.5, "mean_absolute_difference_as_percent_of_the_mean_size": 9.3, "mean_absolute_difference_in_changes_between_members_as_percent_of_their_mean_size": 13.0}}}]}